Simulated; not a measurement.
{"material": "amorphous Si₈₀Ba₂₀ oxide", "family": "silicate glasses and oxynitrides", "design": {"base": "Si", "second": "Ba", "second_percent": 20, "third": null, "third_percent": 0, "fourth": null, "fourth_percent": 0, "nitrogen": 0}, "nominal_atomic_percent": {"Ba": 7.14, "O": 64.29, "Si": 28.57}, "method": "The learned potential PET-MAD-S 1.6 cooled 6 melts of about 98 atoms (starting temperature 4100 to 4400 K) at 90 to 97 K/ps, with its pressure corrected to DFT's, to 45% of their starting temperature, and then to 300 K in a few ps. r²SCAN+rVV10 then relaxed each glass's atoms and volume at 0 K. Springs kept the hot anions from pairing. So fast a quench leaves more disorder than a real glass has, and the composition may really crystallise or unmix. VASP then calculated the cells in r²SCAN+rVV10 at one k-point, without spin. A cell counts as relaxed if no force is over 0.15 eV/Å. A learned potential proposes how the ions follow a strain or a field, and directions in which it slides are pinned. That can leave one cell's modulus a fifth too high. The moduli are Voigt's averages, an upper bound. Neighbours are counted within 1.32 times the cation's usual distance to its three nearest anions, and their means are over the cations. The mean bond length averages each kind of bond's median. The formation energy is from the elements' crystals and molecules, whose runs had their own cutoff and k-meshes, with no correction. The electrons' responses are plain r²SCAN's. The spectrum is of independent electrons on a finer mesh, with the empty bands raised by HSE06's shift. Tauc's line is fitted where α is 30,000 to 200,000 per cm, and no gap is given where it ends well below the cells' lowest transitions. The index is at 633 nm, from ε∞ in a finite field, with that spectrum's dispersion.", "check_against_measurements": {"summary": "Against measurements on dense films and bulk glasses of oxides and oxynitrides, this method's mean error, and its root-mean-square error in a change, were: density 1% low and 5% (45 cases); Young's modulus 18% low and 21% (29 cases); index 1% high and 3% (34 cases); dielectric constant κ 3% low and 37% (76 cases); Tauc gap 13% low and 23% (31 cases, and 1 with no value). Over amorphous materials of all sorts, they were 1% high and 2% for 50 bond lengths, and 1% high and 13% for 53 coordination numbers. No formation energy or thermal conductivity was compared.", "properties": {"density": {"bar": "met", "least_change_taken_as_resolved": "12%"}, "Young's modulus": {"bar": "missed, with an error in a change of 21% (23% among films), against a bar of 11% and 64% for predicting no change", "least_change_taken_as_resolved": "26%"}, "refractive index": {"bar": "missed, with an error in a change of 4.1% among films, against a bar of 3.5% and 19% for predicting no change", "least_change_taken_as_resolved": "7%"}, "dielectric constant κ": {"bar": "missed, with an error in a change of 37% (45% among films), against a bar of 15% and 90% for predicting no change", "least_change_taken_as_resolved": "57%"}, "Tauc gap": {"bar": "missed, with an error in a change of 23%, against a bar of 9% and 39% for predicting no change", "least_change_taken_as_resolved": "26%"}, "mean bond length": {"bar": "missed, with an error in a change of 2.7% among films, against a bar of 2% and 22% for predicting no change", "least_change_taken_as_resolved": "4%"}, "mean coordination number": {"bar": "missed, with an error in a change of 13% (15% among films), against a bar of 10% and 69% for predicting no change", "least_change_taken_as_resolved": "17%"}}}, "density_g_per_cm3": {"mean": 3.007, "standard_error": 0.028, "cells": 6}, "youngs_modulus_gpa": {"mean": 55.803, "standard_error": 1.88, "cells": 6}, "refractive_index": {"mean": 1.545, "standard_error": 0.004, "cells": 4}, "static_dielectric_constant": {"mean": 6.143, "standard_error": 0.234, "cells": 4}, "tauc_gap_ev": {"mean": 6.37, "standard_error": 0.062, "cells": 4}, "mean_coordination": {"mean": 4.564, "standard_error": 0.019, "cells": 6}, "mean_bond_length_angstrom": {"mean": 1.978, "standard_error": 0.007, "cells": 6}, "formation_energy_ev_per_atom": {"mean": -3.046, "standard_error": 0.008, "cells": 6}, "reuss_lower_bound_on_youngs_modulus_gpa": 45.623, "neighbours": {"Ba": {"O": {"number": 6.786, "median_distance_angstrom": 2.813}}, "O": {"Ba": {"number": 0.75, "median_distance_angstrom": 2.813}, "Si": {"number": 1.784, "median_distance_angstrom": 1.627}}, "Si": {"O": {"number": 4.012, "median_distance_angstrom": 1.627}}}, "spectrum": {"note": "Near and below the gap it includes the defect states that so fast a quench leaves.", "photon_energy_ev": [5.4, 5.9, 6.4, 6.9, 7.4, 7.9, 8.4, 8.9, 9.4], "epsilon_2": [0.003, 0.014, 0.047, 0.101, 0.198, 0.396, 0.649, 0.985, 1.353]}, "notes_on_the_results": {"remarks": ["HSE06's highest filled and lowest empty levels at Γ, which may be a defect's, lie 5.34, 4.99, 5.45, 5.25 eV apart in the cells. It puts the six levels on each side of the gap 1.05 eV further apart, on average, than r²SCAN does.", "Tauc's line is fitted to the cells' mean r²SCAN spectrum of independent electrons, raised by that much, where α is 30,000 to 200,000 cm⁻¹. α first reaches 10,000 cm⁻¹ at 6.45 eV and 100,000 cm⁻¹ at 8.10 eV.", "The cells' own indices are 1.542, 1.542, 1.538, 1.556, and those cells' mean density is 2.992 g/cm³."]}, "run_times": ["melt and quench on the learned potential PET-MAD-S 1.6 (with VASP's single points, to correct its pressure), 6 runs (98 to 101 atoms): 6,038 to 6,612 s each on 4 vCPUs (AMD EPYC).", "r²SCAN+rVV10 relaxation in VASP, 6 runs (98 to 101 atoms): 926 to 2,435 s each on 16 vCPUs (AMD EPYC).", "r²SCAN response to a field in VASP, 4 runs (98 to 101 atoms): 1,697 to 3,031 s each on 16 vCPUs (AMD EPYC).", "r²SCAN+rVV10 force constants in VASP, 4 runs (98 to 101 atoms): 625 to 968 s each on 16 vCPUs (AMD EPYC).", "r²SCAN+rVV10 elastic constants in VASP, 6 runs (98 to 101 atoms): 688 to 2,501 s each on 16 vCPUs (AMD EPYC).", "HSE06 levels in VASP, 4 runs (98 to 101 atoms): 200 to 231 s each on 16 vCPUs (AMD EPYC, Intel Xeon).", "r²SCAN optical spectrum in VASP, 4 runs (98 to 101 atoms): 671 to 1,043 s each on 16 vCPUs (AMD EPYC)."]}